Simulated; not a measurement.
{"series": "added F (8/3 for each (1×1) cell), on bare (110) faces of the class: compound semiconductor", "what_changes": "the material, and with it the slab's cell and thickness", "about": "These values are gathered from the members' own records, and the series may have further members that aren't given here. A pair of members is compared in the methods that have both. The methods disagree on it if two put it in opposite orders, each by more than any stated margin, and it's otherwise too close to tell if one is within that margin. Signs are counted likewise. A percentage is null where the mean size is within the margin. Agreement between methods doesn't show that they're right.", "quantities": [{"quantity": "the mean energy of 1/2 F₂(g) → F(surface), in eV", "methods_and_checks": ["r²SCAN+rVV10, on the lowest structures that a search on learned potentials and DFT's relaxations found. A mean or a change counts from the starting surface. RPBE, rev-vdW-DF2 and HSE06 are single points on the r²SCAN+rVV10 structures and lattice, and of those only rev-vdW-DF2 has dispersion. The cell keeps the untreated lattice, so a modified layer can be strained. Energies have no zero-point, thermal or spin–orbit terms, and none is a barrier. Against measurements, r²SCAN+rVV10 overbound atoms on metals by a mean 12% of their bonds (28% for halogens), where RPBE erred by 5%, and its shifts of levels were off by 38%. Both missed our marks. No binding energy was checked on a semiconductor."], "members": [{"member": "bare GaAs(110), at 11.8 per nm²", "note": "Back bonds broken in the cell: 18. Added atoms that lie beneath a neighbour: 2. Atoms other than H, N, O, S and halogens that lie over 1.2 Å from the starting places that they best match: 4 As (up to 5.0 Å) and 6 Ga (up to 4.0 Å; 2 lifted by over 1.5 Å, and at most 1.7). With so many moved, another matching of the atoms could give far fewer broken and new bonds. New bonds among the surface's own atoms: 4 As–Ga and 8 As–As.", "r²SCAN+rVV10": -3.53, "RPBE": -3.04, "rev-vdW-DF2": -3.29, "HSE06": -3.34}, {"member": "bare InP(110), at 10.9 per nm²", "note": "Back bonds broken in the cell: 6. Added atoms that lie beneath a neighbour: 6. Atoms other than H, N, O, S and halogens that lie over 1.2 Å from the starting places that they best match: 2 P (up to 3.3 Å; 2 lifted by over 1.5 Å, and at most 1.6).", "r²SCAN+rVV10": -3.55, "RPBE": -3.0, "rev-vdW-DF2": -3.29, "HSE06": -3.37}], "agreement": {"margin": 0.03, "all methods": {"on_each_member's_sign": {"agree": 2, "disagree": 0}, "on_each_pair's_order": {"agree": 0, "disagree": 0, "too_close_to_tell": 1}}, "RPBE against r²SCAN+rVV10": {"on_each_member's_sign": {"agree": 2, "disagree": 0}, "on_each_pair's_order": {"agree": 0, "disagree": 0, "too_close_to_tell": 1}, "mean_difference": 0.52, "mean_absolute_difference_as_percent_of_the_mean_size": 14.7, "mean_absolute_difference_in_changes_between_members_as_percent_of_their_mean_size": null}, "rev-vdW-DF2 against r²SCAN+rVV10": {"on_each_member's_sign": {"agree": 2, "disagree": 0}, "on_each_pair's_order": {"agree": 0, "disagree": 0, "too_close_to_tell": 1}, "mean_difference": 0.25, "mean_absolute_difference_as_percent_of_the_mean_size": 7.1, "mean_absolute_difference_in_changes_between_members_as_percent_of_their_mean_size": null}, "HSE06 against r²SCAN+rVV10": {"on_each_member's_sign": {"agree": 2, "disagree": 0}, "on_each_pair's_order": {"agree": 0, "disagree": 0, "too_close_to_tell": 1}, "mean_difference": 0.185, "mean_absolute_difference_as_percent_of_the_mean_size": 5.2, "mean_absolute_difference_in_changes_between_members_as_percent_of_their_mean_size": null}}}, {"quantity": "the rise of the vacuum level over the slab's inside, in eV", "methods_and_checks": ["r²SCAN+rVV10, on the lowest structures that a search on learned potentials and DFT's relaxations found. A mean or a change counts from the starting surface. RPBE, rev-vdW-DF2 and HSE06 are single points on the r²SCAN+rVV10 structures and lattice, and of those only rev-vdW-DF2 has dispersion. The cell keeps the untreated lattice, so a modified layer can be strained. Energies have no zero-point, thermal or spin–orbit terms, and none is a barrier. Against measurements, r²SCAN+rVV10 overbound atoms on metals by a mean 12% of their bonds (28% for halogens), where RPBE erred by 5%, and its shifts of levels were off by 38%. Both missed our marks. No binding energy was checked on a semiconductor. A rebuilt layer's shift of levels depends on the structure that its search ended in, which all the methods share. In 76 such layers a second search moved it by a mean 22% (0.24 eV) in r²SCAN+rVV10, and by up to 2 eV, with a change of sign. It moved 78 plain overlayers' shifts by a mean 4%, and seven of those by 0.05 to 0.5 eV."], "members": [{"member": "bare GaAs(110), at 11.8 per nm²", "r²SCAN+rVV10": 1.74, "RPBE": 1.7, "rev-vdW-DF2": 1.72, "HSE06": 1.83}, {"member": "bare InP(110), at 10.9 per nm²", "r²SCAN+rVV10": 0.76, "RPBE": 0.78, "rev-vdW-DF2": 0.81, "HSE06": 0.8}], "agreement": {"margin": 0.03, "all methods": {"on_each_member's_sign": {"agree": 2, "disagree": 0}, "on_each_pair's_order": {"agree": 1, "disagree": 0}}, "RPBE against r²SCAN+rVV10": {"on_each_member's_sign": {"agree": 2, "disagree": 0}, "on_each_pair's_order": {"agree": 1, "disagree": 0}, "mean_difference": -0.01, "mean_absolute_difference_as_percent_of_the_mean_size": 2.4, "mean_absolute_difference_in_changes_between_members_as_percent_of_their_mean_size": 6.1}, "rev-vdW-DF2 against r²SCAN+rVV10": {"on_each_member's_sign": {"agree": 2, "disagree": 0}, "on_each_pair's_order": {"agree": 1, "disagree": 0}, "mean_difference": 0.015, "mean_absolute_difference_as_percent_of_the_mean_size": 2.8, "mean_absolute_difference_in_changes_between_members_as_percent_of_their_mean_size": 7.1}, "HSE06 against r²SCAN+rVV10": {"on_each_member's_sign": {"agree": 2, "disagree": 0}, "on_each_pair's_order": {"agree": 1, "disagree": 0}, "mean_difference": 0.065, "mean_absolute_difference_as_percent_of_the_mean_size": 5.2, "mean_absolute_difference_in_changes_between_members_as_percent_of_their_mean_size": 5.1}}}]}